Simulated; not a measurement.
{"formula": "KPb2ScCl8", "space_group": "P2/m", "property": "refractive index and optical absorption", "method": {"name": "r²SCAN+rVV10 by independent particles, moved to HSE06's gap, without excitons, local fields, phonons or spin–orbit coupling", "program": "dft", "known_error": "In our tests on 54 crystals with direct gaps over 1.2 eV, it missed the refractive index measured below the gap by 3% on average, while Abbe numbers were about a quarter too high, and absorption near the edge was often only half the measured."}, "notes": ["If p, d or f levels of Pb form a band edge, spin–orbit coupling mixes them, which can brighten a weak or forbidden transition, though not one that parity forbids, and can shrink the spread between polarisations.", "The onsets share the error of HSE06's gap. In our tests on ten halides of Tl or Pb, HSE06 without spin–orbit coupling missed the measured gap by 0.3 eV on average, either way.", "If this is a halide perovskite, its gap with the coupling is far too narrow: in our tests by 0.5 eV with germanium, and in static cubic cells by 1.1 to 2.1 with tin and 1.5 with lead.", "Coordinates of k are in the reciprocal axes of the conventional cell.", "The remaining notes are on the crystal's structure and ground state.", "The gap of a halide in r²SCAN+rVV10 is typically 25 to 35% too narrow, by our tests.", "With spin–orbit coupling a gap in r²SCAN+rVV10 is usually too narrow, so it needn't be nearer the real one than the gap without."], "caution": "Some of these results are doubtful; see the notes after them.", "structure": {"cell": {"a": 6.307, "b": 8.572, "c": 6.591, "beta": 90.87}, "sites": [["K", "1a", 0, 0, 0], ["Pb", "2l", 0.5, 0.2553, 0.5], ["Sc", "1b", 0, 0.5, 0], ["Cl", "2m", 0.2597, 0, 0.6249], ["Cl", "2n", 0.215, 0.5, 0.6816], ["Cl", "4o", 0.2368, 0.2922, 0.1397]], "relaxed_in": "r²SCAN+rVV10", "starting_structure": "a calculated one from the Alexandria database"}, "values": {"refractive_index_at_long_wavelengths": 1.87, "electronic_permittivity": 3.51, "refractive_index_at_589_nm": 1.93, "refractive_index_at_589_nm_by_polarisation": {"at 35° from c": 1.9, "at 36° from a": 1.94, "along b": 1.94}, "birefringence_at_long_wavelengths": 0.04, "birefringence_at_589_nm": 0.041, "abbe_number": 23, "onset_of_direct_absorption_at_1_per_μm_eV": 4.38, "onset_above_band_gap_eV": 0.17, "onset_of_direct_absorption_at_10_per_μm_eV": 4.65, "direct_absorption_at_589_nm_per_μm": 0, "efficiency_of_an_ideal_solar_cell_0.5_μm_thick_by_direct_absorption_percent": 0.0}, "ground_state": {"method": "r²SCAN+rVV10", "program": "dft", "energy_above_hull_meV_per_atom": 64, "magnetic_order": "none"}, "notes_on_the_results": {"notes": ["Every transition is moved up by 0.85 eV, which makes the least direct gap 4.33 eV, as in HSE06. The band gap in HSE06 is 4.21 eV, and without phonons nothing is absorbed between the two.", "The transition across r²SCAN+rVV10's least direct gap, at the zone-boundary point k = (0.5, 0, 0), is forbidden or nearly so: its Kane energy 2|p|²/m is under 0.01 eV. The first transition at that point whose mean Kane energy is 1 eV or more lies 0.49 eV higher.", "Some polarisation reaches 1 per μm at 4.34 eV, and at 4.66 eV all of them do, a spread of 0.32 eV. The first polarisation lies at 29° from c and the last along b, 90° apart.", "Up to 11 eV, the mean ε₂, smoothed by 0.1 eV, has peaks of 1.9 at 4.9 eV, 4.5 at 5.9 eV and 5.4 at 7.1 eV.", "Spin–orbit coupling, which is left out, narrows the least direct gap by 0.57 eV, and may move the onsets by as much."]}, "run_times": {"this_property": ["HSE06 single point with band energies (12 atoms, 16 k-points, bands at 7 k-points): 14 s on 16 vCPUs (Intel Xeon).", "r²SCAN+rVV10 single point with independent-particle optics (12 atoms, 54 k-points, 120 bands, k·p interpolation between the k-points): 82 s on 4 vCPUs (Intel Xeon).", "r²SCAN+rVV10 single point with independent-particle optics (12 atoms, 54 k-points, 1 k-point for the optics, 32 empty bands): 54 s on 4 vCPUs (Intel Xeon).", "Together these used 13 vCPU-minutes."]}}